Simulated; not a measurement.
{"material": "amorphous SiO₂/largely crystalline HfO₂ with an oxide layer of Hg, at 3.6×10¹⁴ cations/cm²", "family": "thinner and thicker dipole layers between amorphous silica and largely crystalline hafnia", "design": {"dopant": "Hg", "codopant": null, "share": 50, "cations": 4}, "added_cations_1e14_per_cm2": {"Hg": 3.63}, "method": "Learned potentials made this structure. NEP89 quenched the two films, and PET-MAD relaxed them, and then, with every mass set to 25 u, melted the middle of the stack at 5000 K, held it at 3200 K for 4.5 ps, cooled it to 1400 K in 9 ps and then to 100 K, and relaxed it. r²SCAN at 500 eV (PAW, Γ point, dipole correction) then relaxed it for up to 12 steps, towards 0.12 eV/Å. Atoms tagged 0 stayed where the potentials put them, and those tagged 2 moved as one body. The undoped stacks' and crystalline oxides' values were calculated beforehand in the DFT code, with the same PAW files. A threshold shift is the vacuum step of a blank, which is the same stack with a layer of HfO₂, less this stack's. The blank's layer has as many cations as this one. What HSE06 adds to the blank is taken from a blank with eight. No cell was tested for whether bonds still join the silica to the hafnia.", "check_against_measurements": "At this dose the method failed its check. With La, Al and Y, mean shifts from the blank were 0.165 V off, where predicting no shift gives 0.166, though the three came out in the measured order. From the stack with no layer, which wasn't the check's zero, they were 0.05 V off. The measured values were interpolated or scaled from other doses, and the other elements and quantities are unchecked at this one. No measured shift was compared for Hg.", "limits": "There is no silicon channel, gate metal or fixed charge, and the layer was put at the interface by hand. The potentials have no explicit long-range electrostatics. PET-MAD's energies favour large dipoles more than r²SCAN's do, so it probably exaggerates differences between layers. The slab's free faces can set its gap. The melt's height is fixed by an assumed volume for each oxide, which the added thickness mostly repeats.", "note": "This is one small glass. Its step scatters from glass to glass by 0.6 to 1.2 V, depending on the layer, so only the mean of many is a prediction. A state's shares are as the DFT code divides it among the atoms, and another division would give other shares.", "zero_of_the_shifts": "The blank only adds HfO₂ to HfO₂, which should shift nothing, yet its vacuum step lies 0.21 ± 0.05 V from that of the stack with no layer, for an unknown cause. So the zero of these shifts is unsure by about that much, and those from the blank were mostly more negative than the measured ones.", "threshold_shift_of_all_cells_V": {"mean": -0.625, "standard_error": 0.087, "cells": 96, "mean_from_the_stack_with_no_layer": -0.365}, "r2SCAN": {"vacuum_step_hafnia_less_silica_eV": -1.062, "slab_gap_eV": 1.632, "highest_filled_state_shares": {"O": 0.96, "Si": 0.0, "Hf": 0.04, "Hg": 0.0}, "lowest_empty_state_shares": {"O": 0.45, "Si": 0.0, "Hf": 0.05, "Hg": 0.49}, "threshold_shift_V": -0.352, "largest_force_left_eV_per_angstrom": 0.802, "dopants": {"Hg": {"effective_coordination_number": 2.27, "oxygen_bond_angstrom": 2.097, "share_of_its_oxygens_on_Si": 0.22, "share_of_its_oxygens_on_Hf": 0.78}}, "Si_O_Si_bridges": 43, "oxygens_on_one_Si": 10, "O_O_bonds": 0}, "structure_from_the_learned_potentials": {"cell_angstrom": [10.5, 10.5, 28.0], "elements": "O O O O O Si Si Si Si O Si Si O O O O O O O O Si Si O O Si Si O O O O Si O O Si Si O O Si O O Si Si Si Si O Si O O O O O O Si Si O O O Si O O O O O Si O O O O O Si O O Hf O Hf Hf Hf Hf O O O O O O O O O O O Hf O O O O O O O O O O O O O O Hf Hf Hf O O O O O Hf Hf Hf O O O O O Hf Hf Hf Hf Hf Hf O Hf O Hf Hf O O O O O Hf Hf O O Hf O O O Hg Hg O O O O Hg Hg", "tags": "01101001111001001110010101100011110000111111101110000111000000000011100122111121112121122122212112121221121221212121121212212222112211112122211211111111", "positions_angstrom": [[1.5, 6.109, 8.67], [8.624, 1.094, 12.296], [1.186, 10.394, 11.172], [9.453, 1.032, 5.343], [9.862, 7.258, 10.117], [4.208, 8.184, 6.348], [9.647, 2.476, 6.138], [0.486, 7.641, 12.933], [1.978, 9.062, 10.742], [2.33, 1.786, 9.946], [7.759, 4.24, 9.64], [3.072, 6.487, 8.537], [7.533, 4.379, 8.04], [10.37, 6.176, 12.439], [8.498, 3.562, 5.725], [2.8, 2.696, 7.662], [3.84, 3.459, 12.594], [10.426, 2.319, 10.824], [3.613, 9.247, 10.672], [9.347, 2.106, 7.701], [7.524, 4.675, 6.453], [9.333, 6.188, 11.201], [7.769, 8.031, 7.782], [1.72, 1.966, 12.59], [6.704, 9.218, 7.812], [0.433, 7.334, 8.922], [7.917, 6.561, 11.874], [3.265, 4.152, 5.578], [8.193, 6.123, 6.069], [9.105, 8.671, 5.542], [1.28, 1.501, 11.131], [5.903, 5.09, 12.778], [9.066, 0.415, 9.83], [5.02, 10.417, 14.271], [9.963, 10.041, 5.855], [0.976, 9.902, 5.335], [5.645, 8.907, 6.627], [2.952, 1.328, 8.527], [6.161, 2.475, 12.063], [3.997, 0.986, 13.504], [6.414, 6.054, 11.571], [4.758, 8.148, 10.241], [8.938, 1.675, 10.864], [3.035, 2.323, 13.445], [5.145, 0.568, 15.761], [2.338, 2.895, 6.106], [6.541, 10.17, 13.716], [3.849, 6.82, 9.897], [6.491, 5.064, 10.264], [3.351, 7.867, 7.702], [0.69, 3.065, 5.974], [9.98, 10.101, 7.477], [4.397, 5.188, 6.216], [5.411, 3.523, 13.028], [5.823, 8.845, 9.207], [3.866, 6.032, 14.986], [5.934, 4.643, 6.013], [2.359, 10.478, 5.95], [3.961, 5.355, 7.785], [3.424, 9.337, 5.528], [2.252, 0.192, 7.582], [2.692, 1.472, 5.356], [4.458, 0.77, 8.791], [8.807, 7.499, 6.675], [10.143, 7.243, 7.538], [4.354, 6.725, 5.601], [1.359, 8.607, 9.301], [9.115, 4.863, 10.285], [7.88, 2.677, 10.086], [9.003, 0.622, 8.258], [7.481, 0.161, 7.829], [1.651, 7.955, 11.838], [3.89, 5.016, 22.236], [5.04, 3.265, 22.661], [8.143, 8.634, 18.497], [2.712, 4.713, 15.982], [8.582, 10.186, 13.732], [10.398, 10.199, 16.661], [10.289, 3.275, 22.665], [1.632, 10.284, 18.984], [2.212, 6.526, 16.903], [1.323, 3.323, 19.004], [2.597, 3.273, 22.612], [4.35, 1.211, 18.019], [5.36, 5.016, 20.847], [1.074, 6.608, 19.104], [9.065, 6.018, 17.734], [5.359, 8.518, 20.844], [10.286, 10.274, 22.66], [5.312, 9.936, 17.48], [7.844, 10.272, 22.61], [7.886, 8.522, 20.653], [5.36, 1.52, 20.842], [0.664, 4.465, 16.306], [2.595, 10.27, 22.607], [9.129, 3.561, 18.42], [9.677, 0.928, 14.964], [2.639, 1.525, 20.652], [3.588, 3.529, 17.241], [2.637, 8.524, 20.648], [6.879, 6.88, 19.032], [5.037, 10.268, 22.657], [5.034, 6.766, 22.659], [6.892, 8.764, 16.994], [2.89, 7.856, 15.415], [1.225, 10.275, 21.134], [2.409, 1.672, 18.405], [7.888, 5.021, 20.655], [10.285, 6.771, 22.661], [1.602, 9.152, 16.358], [7.843, 6.775, 22.61], [6.285, 4.542, 16.911], [6.478, 3.269, 21.135], [8.1, 1.827, 18.582], [1.228, 3.275, 21.136], [4.214, 9.019, 14.452], [3.812, 8.635, 17.49], [7.889, 1.524, 20.654], [6.661, 10.222, 19.047], [7.847, 3.272, 22.612], [0.213, 4.956, 18.233], [3.887, 8.518, 22.233], [9.138, 8.521, 22.238], [5.429, 2.682, 16.614], [6.474, 6.768, 21.136], [9.141, 5.021, 22.239], [2.593, 6.773, 22.603], [3.893, 1.518, 22.236], [1.146, 1.336, 16.933], [7.454, 5.034, 18.446], [6.476, 10.27, 21.135], [0.109, 8.524, 20.848], [2.499, 3.05, 14.77], [6.584, 3.208, 19.079], [10.183, 8.501, 17.911], [1.297, 7.422, 14.295], [9.141, 1.524, 22.239], [1.802, 8.315, 18.259], [0.111, 1.527, 20.848], [2.638, 5.018, 20.65], [1.223, 6.772, 21.132], [9.094, 0.141, 18.179], [5.608, 7.453, 11.451], [0.109, 5.022, 20.846], [8.309, 7.196, 15.385], [6.05, 6.048, 15.144], [9.144, 9.165, 15.429], [7.142, 1.744, 16.907], [9.789, 8.748, 12.916], [5.507, 3.235, 14.629], [5.281, 1.619, 10.458], [10.434, 2.754, 15.406]]}, "structure_after_r2SCAN": {"cell_angstrom": [10.5, 10.5, 28.0], "elements": "O O O O O Si Si Si Si O Si Si O O O O O O O O Si Si O O Si Si O O O O Si O O Si Si O O Si O O Si Si Si Si O Si O O O O O O Si Si O O O Si O O O O O Si O O O O O Si O O Hf O Hf Hf Hf Hf O O O O O O O O O O O Hf O O O O O O O O O O O O O O Hf Hf Hf O O O O O Hf Hf Hf O O O O O Hf Hf Hf Hf Hf Hf O Hf O Hf Hf O O O O O Hf Hf O O Hf O O O Hg Hg O O O O Hg Hg", "tags": "01101001111001001110010101100011110000111111101110000111000000000011100122111121112121122122212112121221121221212121121212212222112211112122211211111111", "positions_angstrom": [[1.5, 6.109, 8.67], [8.512, 0.991, 12.285], [1.205, 10.381, 11.223], [9.453, 1.032, 5.343], [9.855, 7.259, 10.107], [4.208, 8.184, 6.348], [9.647, 2.476, 6.138], [0.428, 7.621, 12.918], [1.99, 9.045, 10.79], [2.291, 1.771, 9.94], [7.744, 4.219, 9.643], [3.072, 6.487, 8.537], [7.533, 4.379, 8.04], [10.378, 6.147, 12.401], [8.498, 3.562, 5.725], [2.8, 2.696, 7.662], [3.83, 3.524, 12.708], [10.398, 2.281, 10.956], [3.624, 9.231, 10.709], [9.347, 2.106, 7.701], [7.524, 4.675, 6.453], [9.329, 6.174, 11.173], [7.769, 8.031, 7.782], [1.776, 1.958, 12.615], [6.704, 9.218, 7.812], [0.439, 7.335, 8.92], [7.928, 6.562, 11.87], [3.265, 4.152, 5.578], [8.193, 6.123, 6.069], [9.105, 8.671, 5.542], [1.288, 1.485, 11.167], [5.946, 5.155, 12.893], [9.095, 0.408, 9.828], [4.986, 10.422, 14.36], [9.963, 10.041, 5.855], [0.976, 9.902, 5.335], [5.645, 8.907, 6.627], [2.952, 1.328, 8.527], [6.131, 2.548, 12.066], [4.015, 0.986, 13.558], [6.42, 6.048, 11.606], [4.765, 8.139, 10.246], [8.914, 1.635, 10.887], [3.058, 2.326, 13.502], [5.236, 0.627, 15.824], [2.338, 2.895, 6.106], [6.439, 10.052, 13.732], [3.853, 6.816, 9.898], [6.486, 5.032, 10.315], [3.351, 7.867, 7.702], [0.69, 3.065, 5.974], [9.98, 10.101, 7.477], [4.397, 5.188, 6.216], [5.421, 3.586, 13.068], [5.826, 8.838, 9.214], [3.662, 6.166, 14.884], [5.934, 4.643, 6.013], [2.359, 10.478, 5.95], [3.961, 5.355, 7.785], [3.424, 9.337, 5.528], [2.252, 0.192, 7.582], [2.692, 1.472, 5.356], [4.458, 0.77, 8.791], [8.807, 7.499, 6.675], [10.143, 7.243, 7.538], [4.354, 6.725, 5.601], [1.373, 8.588, 9.354], [9.105, 4.853, 10.262], [7.879, 2.657, 10.099], [9.003, 0.622, 8.258], [7.481, 0.161, 7.829], [1.673, 7.966, 11.929], [3.604, 4.865, 22.35], [4.754, 3.114, 22.775], [7.763, 8.601, 18.638], [2.646, 4.722, 15.95], [8.488, 10.077, 13.685], [10.08, 10.103, 16.754], [10.004, 3.123, 22.779], [1.292, 10.076, 19.107], [2.068, 6.498, 16.941], [1.219, 3.118, 19.076], [2.312, 3.121, 22.726], [4.02, 1.181, 17.942], [5.074, 4.865, 20.961], [0.808, 6.437, 19.158], [8.977, 5.548, 17.46], [5.073, 8.366, 20.958], [10.0, 10.122, 22.774], [5.032, 9.87, 17.477], [7.558, 10.121, 22.724], [7.6, 8.37, 20.767], [5.075, 1.368, 20.956], [0.667, 4.263, 16.433], [2.309, 10.118, 22.721], [9.035, 3.467, 18.759], [9.556, 0.746, 14.987], [2.353, 1.373, 20.766], [3.854, 3.903, 17.157], [2.351, 8.372, 20.762], [6.816, 6.721, 19.071], [4.751, 10.117, 22.771], [4.749, 6.615, 22.774], [6.548, 8.554, 17.066], [2.644, 7.9, 15.504], [0.939, 10.123, 21.248], [2.117, 1.356, 18.571], [7.602, 4.869, 20.769], [10.0, 6.619, 22.775], [1.241, 9.016, 16.506], [7.557, 6.624, 22.724], [6.504, 4.538, 16.81], [6.193, 3.117, 21.249], [7.939, 1.761, 18.739], [0.942, 3.124, 21.25], [4.082, 9.122, 14.768], [3.504, 8.621, 17.593], [7.604, 1.372, 20.768], [6.302, 10.121, 19.092], [7.561, 3.121, 22.726], [0.187, 4.68, 18.353], [3.602, 8.366, 22.347], [8.852, 8.37, 22.352], [5.396, 2.658, 16.579], [6.188, 6.617, 21.25], [8.855, 4.869, 22.353], [2.308, 6.622, 22.717], [3.607, 1.367, 22.35], [0.824, 1.186, 17.08], [7.378, 4.872, 18.573], [6.19, 10.118, 21.249], [-0.177, 8.372, 20.962], [2.518, 2.958, 14.879], [6.372, 3.135, 19.125], [9.757, 8.322, 18.014], [1.085, 7.41, 14.376], [8.856, 1.372, 22.353], [1.564, 8.152, 18.372], [-0.175, 1.376, 20.962], [2.353, 4.867, 20.764], [0.938, 6.621, 21.246], [8.786, 0.024, 18.271], [5.606, 7.441, 11.466], [-0.177, 4.871, 20.96], [8.956, 7.016, 16.084], [5.694, 6.13, 15.585], [8.86, 8.937, 15.424], [7.181, 1.902, 16.969], [9.732, 8.722, 12.878], [5.535, 3.25, 14.659], [5.277, 1.656, 10.451], [10.359, 2.601, 15.454]]}, "run_times": ["melt and quench of 2 cells with the learned potential PET-MAD, 64 runs (152 atoms): 1,968 to 5,319 s each on 4 vCPUs (AMD EPYC, Intel Xeon).", "r²SCAN relaxation, 122 runs (152 atoms): 125 to 1,780 s each on 16 vCPUs (AMD EPYC, Intel Xeon).", "HSE06 single point, 4 runs (152 atoms): 335 to 426 s each on 16 vCPUs (AMD EPYC)."]}